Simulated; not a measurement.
{"formula": "Ba5P2O2", "space_group": "Ima2", "property": "relaxed structure and formation energy", "method": {"name": "r²SCAN+rVV10", "program": "dft", "known_error": "On compounds with a large volume per atom in our tests, it missed measured formation enthalpies by 0.06 eV per atom and volumes by 1.7% on average. Its competing phases and elements may have used any of our builds. Put on one zero, their energies agreed within 0.13 meV per atom in nine of ten, but about one magnetic run in fifty ended in another state."}, "notes": ["A learned potential took the relaxation's first steps, and DFT finished it. No distortion of lower symmetry was looked for, except any that an order of spins or orbitals brings, so the crystal may be unstable against one.", "The hull is built from a list of measured and predicted phases of these elements, in the same method. Most of those were relaxed by a learned potential and then loosely by DFT, which in a few left the potential's cell as it was.", "A label such as Ba1 counts that element's sites, in the structure's order.", "The formation energy is relative to bcc Ba, black P (measured enthalpies usually start from red P or else from white P, which lies higher) and O₂ molecules.", "Our list of phases has no other structure of this formula, so none was compared.", "The gap in r²SCAN+rVV10 is typically 20 to 30% too narrow, by our tests."], "values": {"formation_energy_eV_per_atom": -1.948, "energy_above_hull_meV_per_atom": 20, "cohesive_energy_eV_per_atom": 4.61, "band_gap_eV": 1.41, "gap_is_direct": false, "least_direct_gap_eV": 1.48, "density_g_per_cm3": 4.69, "volume_Å3_per_atom": 30.73, "magnetic_order": "none", "dimensions_of_bonding": 3, "is_polar": true, "nearest_neighbours_Å": {"Ba–O": 2.49, "Ba–P": 3.19}, "neighbours": {"Ba1": "2 O at 2.56 and 2.59 Å (123° apart) and 2 P at 3.19 Å [BaO₂P₂, with angles of 101, 102, 123 and 131°]", "Ba2": "2 O at 2.61 Å (167° apart) and 4 P at 3.33 to 3.54 Å [BaO₂P₄ octahedron, uneven bonds, angles 81 to 109°]", "Ba3": "2 O at 2.49 and 2.93 Å, 3 P (1 at 3.22, 1 at 3.39 and 1 at 3.95 Å) and 2 Ba at 3.82 and 3.86 Å [1 more P at 4.43 Å]", "P": "8 Ba at 3.19 to 3.95 Å", "O1": "6 Ba (4 at 2.61 and 2 at 2.93 Å)", "O2": "4 Ba (2 at 2.49, 1 at 2.56 and 1 at 2.59 Å)"}, "shortest_distances_of_other_pairs_Å": {"Ba–Ba": 3.6}, "lowest_mixture_of_other_formulas": [{"formula": "Ba4P2O", "space_group": "Cmce", "share_of_atoms": 0.778, "formation_energy_eV_per_atom": -1.722, "structure_is_from": "the Materials Project"}, {"formula": "BaO", "space_group": "Fm-3m", "share_of_atoms": 0.222, "formation_energy_eV_per_atom": -2.831, "structure_is_from": "the Materials Project"}], "energy_above_that_mixture_meV_per_atom": 20}, "structure": {"cell": {"a": 20.496, "b": 7.504, "c": 7.192}, "sites": [["Ba", "4b", 0.25, 0.1206, 0], ["Ba", "8c", 0.0138, 0.2443, 0.1445], ["Ba", "8c", 0.1409, 0.5624, 0.9267], ["P", "8c", 0.1085, 0.5199, 0.3866], ["O", "4a", 0, 0, 0.4008], ["O", "4b", 0.25, 0.0676, 0.3553]], "relaxed_in": "r²SCAN+rVV10", "before_relaxation": {"source": "a calculated one from the Alexandria database", "space_group": "Ima2", "cell": {"a": 20.557, "b": 7.657, "c": 7.332}, "sites": [["Ba", "4b", 0.25, 0.1201, 0], ["Ba", "8c", 0.0154, 0.2443, 0.1471], ["Ba", "8c", 0.1414, 0.5695, 0.9333], ["P", "8c", 0.1083, 0.5226, 0.3846], ["O", "4a", 0, 0, 0.4023], ["O", "4b", 0.25, 0.0694, 0.355]]}}, "notes_on_the_results": {"notes": ["Through its 2 P and 2 O, Ba1 shares edges with 2 Ba, and corners with 16 Ba (Ba–O/P–Ba 96 to 160°). Through its 4 P and 2 O, Ba2 shares faces with 6 Ba, edges with 4 Ba, and corners with 12 Ba (Ba–P/O–Ba 101 to 177°). Through its 3 P and 2 O, Ba3 shares faces with 2 Ba, edges with 5 Ba, and corners with 13 Ba (Ba–O/P–Ba 96 to 173°).", "The relaxed crystal is itself among the listed phases, one from Alexandria.", "No moments survive from a start with parallel spins.", "The band gap is indirect, from a point near k = (0, 0.17, 0.17) to Γ. At their nearest, the two edges' k-points lie 0.20 Å⁻¹ apart. The least direct gap lies at Γ. Here k is in the reciprocal axes of the conventional cell."]}, "run_times": {"relaxation_and_ground_state": ["The learned potential PET-MAD, first guess at the structure, which DFT may not use (18 atoms): 10 s on 4 vCPUs (Intel Xeon).", "r²SCAN+rVV10 single point (18 atoms, 24 k-points, spin-polarised): 42 s on 4 vCPUs (AMD EPYC).", "r²SCAN+rVV10 single point (18 atoms, 72 k-points): 15 s on 16 vCPUs (AMD EPYC).", "r²SCAN+rVV10 relaxation (18 atoms, 24 k-points, 5 steps): 14 s on 16 vCPUs (AMD EPYC).", "r²SCAN+rVV10 single point with band energies, 3 runs (18 atoms, 24 k-points): from 15 s (bands at 22 k-points) to 19 s (bands at 46 k-points) on 16 vCPUs (AMD EPYC), summing to 50 s.", "Together these used 25 vCPU-minutes."]}}